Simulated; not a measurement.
{"formula": "KNa2TlI4", "space_group": "P2/m", "property": "relaxed structure and formation energy", "method": {"name": "r²SCAN+rVV10", "program": "our DFT code"}, "notes": ["A learned potential took the relaxation's first steps, and DFT finished it. No distortion of lower symmetry was looked for, except any that an order of spins or orbitals brings, so the crystal may be unstable against one.", "The values with spin–orbit coupling rest on a further run, with no atom moved. All the others leave it out. In our tests on six compounds, our DFT code and VASP differed by 0.01 eV per atom on average in the coupling's effect on the formation energy.", "The hull is built from a list of measured and predicted phases of these elements, in the same method. Most of those were relaxed by a learned potential and then loosely by DFT, which in a few left the potential's cell as it was.", "Without spin–orbit coupling, which lowers free atoms of Tl, Pb, Bi and Po, the cohesive energy is too high.", "A label such as Na1 counts that element's sites, in the structure's order.", "The formation energy is relative to bcc K, bcc Na, hcp Tl and solid I₂.", "Our list of phases has no other structure of this formula, so none was compared.", "Without spin–orbit coupling, the gap in r²SCAN+rVV10 of a halide of Tl or Pb is typically about 10% too narrow.", "With spin–orbit coupling a gap in r²SCAN+rVV10 is usually too narrow, so it needn't be nearer the real one than the gap without."], "values": {"formation_energy_eV_per_atom": -1.327, "energy_above_hull_meV_per_atom": 14, "cohesive_energy_eV_per_atom": 2.75, "band_gap_eV": 3.5, "gap_is_direct": false, "least_direct_gap_eV": 3.72, "density_g_per_cm3": 4.41, "volume_Å3_per_atom": 37.48, "magnetic_order": "none", "formation_energy_with_spin_orbit_eV_per_atom": -1.295, "band_gap_with_spin_orbit_eV": 3.14, "least_direct_gap_with_spin_orbit_eV": 3.34, "dimensions_of_bonding": 3, "is_polar": false, "nearest_neighbours_Å": {"Na–I": 3.23, "K–I": 3.47, "Tl–I": 3.47}, "neighbours": {"K": "6 I at 3.47 Å [KI₆ octahedron, angles 85 to 95°]", "Na1": "6 I at 3.23 Å [NaI₆ octahedron, angles 87 to 93°]", "Na2": "6 I (2 at 3.23 and 4 at 3.24 Å) [NaI₆ octahedron, angles 87 to 93°]", "Tl": "6 I at 3.47 Å [TlI₆ octahedron, angles 85 to 95°]", "I1": "3 Na at 3.23 Å, 1 K at 3.47 Å and 2 Tl at 3.47 Å", "I2": "3 Na (1 at 3.23 and 2 at 3.24 Å), 2 K at 3.47 Å and 1 Tl at 3.47 Å"}, "lowest_mixture_of_other_formulas": [{"formula": "NaI", "space_group": "Fm-3m", "share_of_atoms": 0.5, "formation_energy_eV_per_atom": -1.472, "structure_is_from": "the Materials Project"}, {"formula": "KI", "space_group": "Fm-3m", "share_of_atoms": 0.25, "formation_energy_eV_per_atom": -1.693, "structure_is_from": "the Materials Project"}, {"formula": "TlI", "space_group": "Cmcm", "share_of_atoms": 0.25, "formation_energy_eV_per_atom": -0.724, "structure_is_from": "the Materials Project"}], "energy_above_that_mixture_meV_per_atom": 14}, "structure": {"cell": {"a": 8.118, "b": 4.686, "c": 8.334, "beta": 108.95}, "sites": [["K", "1a", 0, 0, 0], ["Na", "1f", 0, 0.5, 0.5], ["Na", "1g", 0.5, 0, 0.5], ["Tl", "1e", 0.5, 0.5, 0], ["I", "2m", 0.2408, 0, 0.7239], ["I", "2n", 0.258, 0.5, 0.2753]], "relaxed_in": "r²SCAN+rVV10", "before_relaxation": {"source": "a calculated one from the Alexandria database", "space_group": "P2/m", "cell": {"a": 8.313, "b": 4.795, "c": 8.465, "beta": 109.17}, "sites": [["K", "1a", 0, 0, 0], ["Na", "1f", 0, 0.5, 0.5], ["Na", "1g", 0.5, 0, 0.5], ["Tl", "1e", 0.5, 0.5, 0], ["I", "2m", 0.2415, 0, 0.7244], ["I", "2n", 0.2585, 0.5, 0.2752]]}}, "notes_on_the_results": {"notes": ["Through its 6 I, Na1 shares edges with 6 Na and 2 Tl, and corners with 6 Tl. Through its 6 I, Na2 shares edges with 6 Na and 4 Tl. Through its 6 I, Tl shares edges with 6 Na and 2 Tl, and corners with 6 Na. That count leaves out K.", "No moments survive from a start with parallel spins.", "The band gap is indirect, from a point near k = (0, 0.07, 0.5) to the zone-boundary point k = (0.5, 0.5, −0.5). The least direct gap lies at the zone-boundary point k = (0.5, 0, 0). Here k is in the reciprocal axes of the conventional cell."], "on_the_method": {"known_error": "On compounds with a large volume per atom in our tests, it missed measured formation enthalpies by 0.06 eV per atom and volumes by 1.7% on average. Its competing phases and elements may have used any of our builds. Put on one zero, their energies agreed within 0.13 meV per atom in nine of ten, but about one magnetic run in fifty ended in another state."}}, "run_times": {"relaxation_and_ground_state": ["The learned potential PET-MAD, first guess at the structure, which DFT may not use (8 atoms): 11 s on 4 vCPUs (AMD EPYC).", "Our DFT code, r²SCAN+rVV10 single point, 2 runs (8 atoms): 10 s (24 k-points) and 22 s (32 k-points, spin-polarised) on 4 vCPUs (Intel Xeon).", "Our DFT code, r²SCAN+rVV10 relaxation (8 atoms, 32 k-points, 5 steps): 25 s on 4 vCPUs (Intel Xeon).", "Our DFT code, r²SCAN+rVV10 relaxation (8 atoms, 120 k-points, 2 steps): 10 s on 16 vCPUs (Intel Xeon).", "Our DFT code, r²SCAN+rVV10 single point with band energies, 2 runs (8 atoms, 32 k-points): 6 s (bands at 90 k-points) and 14 s (bands at 71 k-points) on 16 vCPUs.", "Our DFT code, r²SCAN+rVV10 single point with band energies (8 atoms, 32 k-points, bands at 9 k-points): 9 s on 4 vCPUs (Intel Xeon).", "Our DFT code, r²SCAN+rVV10+SOC single point with band energies, 2 runs (8 atoms, 24 k-points): 11 s (bands at 14 k-points) and 14 s (with a search for the band edges over many further k-points) on 16 vCPUs.", "Together these used 20 vCPU-minutes."]}}